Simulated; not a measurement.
{"formula": "Sr2Mg3Zn4", "space_group": "Cmce", "property": "relaxed structure and formation energy", "method": {"name": "r²SCAN", "program": "dft", "known_error": "On alloys and other crystals with few anions or none in our tests, it missed measured formation enthalpies by 0.05 eV per atom and volumes by 1.5% on average. Its competing phases and elements may have used any of our builds. Put on one zero, their energies agreed within 0.13 meV per atom in nine of ten, but about one magnetic run in fifty ended in another state."}, "notes": ["A learned potential took the relaxation's first steps, and DFT finished it. No distortion of lower symmetry was looked for, except any that an order of spins or orbitals brings, so the crystal may be unstable against one.", "The hull is built from a list of measured and predicted phases of these elements, in the same method. Most of those were relaxed by a learned potential and then loosely by DFT, which in a few left the potential's cell as it was.", "The states at the Fermi level are averaged over about 0.1 eV.", "A label such as Mg1 counts that element's sites, in the structure's order.", "The formation energy is relative to fcc Sr (ferromagnetic in r²SCAN, unlike the real metal; the moments lower that metal by about 8 meV per Sr atom), hcp Mg and hcp Zn.", "Our list of phases has no other structure of this formula, so none was compared."], "values": {"formation_energy_eV_per_atom": -0.119, "energy_above_hull_meV_per_atom": 71, "cohesive_energy_eV_per_atom": 1.74, "band_gap_eV": 0.0, "states_at_fermi_level_per_eV_per_atom": 0.47, "unenhanced_sommerfeld_coefficient_mJ_per_K2_per_mol_of_atoms": 1.1, "density_g_per_cm3": 3.98, "volume_Å3_per_atom": 23.62, "magnetic_order": "none", "dimensions_of_bonding": 3, "is_polar": false, "nearest_neighbours_Å": {"Mg–Zn": 2.77, "Sr–Zn": 3.14}, "neighbours": {"Sr": "7 Zn at 3.14 to 3.64 Å, 7 Mg at 3.48 to 3.91 Å and 3 Sr (1 at 3.86 and 2 at 3.91 Å)", "Mg1": "6 Zn at 2.80 Å and 6 Sr (2 at 3.53 and 4 at 3.71 Å) [icosahedron]", "Mg2": "5 Zn (2 at 2.77, 1 at 2.85 and 2 at 3.14 Å), 2 Mg at 3.16 Å and 4 Sr (2 at 3.48 and 2 at 3.91 Å) [2 more Mg at 3.85 Å]", "Zn1": "3 Mg (2 at 2.80 and 1 at 2.85 Å), 4 Zn (2 at 2.85 and 2 at 3.16 Å) and 4 Sr (2 at 3.14 and 2 at 3.64 Å)", "Zn2": "5 Mg (2 at 2.77, 1 at 2.80 and 2 at 3.14 Å), 2 Zn at 2.85 Å and 3 Sr (1 at 3.30 and 2 at 3.43 Å)"}, "lowest_mixture_of_other_formulas": [{"formula": "SrMg2Zn", "space_group": "Cmcm", "share_of_atoms": 0.571, "formation_energy_eV_per_atom": -0.156, "structure_is_from": "Alexandria"}, {"formula": "SrMgZn5", "space_group": "Pnma", "share_of_atoms": 0.333, "formation_energy_eV_per_atom": -0.232, "structure_is_by_analogy": true}, {"formula": "SrZn2", "space_group": "Imma", "share_of_atoms": 0.095, "formation_energy_eV_per_atom": -0.246, "structure_is_from": "the Materials Project"}], "energy_above_that_mixture_meV_per_atom": 71}, "structure": {"cell": {"a": 6.328, "b": 17.596, "c": 7.637}, "sites": [["Sr", "8f", 0, 0.1008, 0.4003], ["Mg", "4a", 0, 0, 0], ["Mg", "8e", 0.25, 0.2643, 0.25], ["Zn", "8e", 0.25, 0.4263, 0.25], ["Zn", "8f", 0, 0.1592, 0.9897]], "relaxed_in": "r²SCAN", "before_relaxation": {"source": "a calculated one from the Alexandria database", "space_group": "Cmce", "cell": {"a": 6.341, "b": 17.543, "c": 7.832}, "sites": [["Sr", "8f", 0, 0.1015, 0.4019], ["Mg", "4a", 0, 0, 0], ["Mg", "8e", 0.25, 0.2659, 0.25], ["Zn", "8e", 0.25, 0.4294, 0.25], ["Zn", "8f", 0, 0.1625, 0.9998]]}}, "notes_on_the_results": {"notes": ["No lower state came from starting with parallel spins."]}, "run_times": {"relaxation_and_ground_state": ["The learned potential PET-MAD, first guess at the structure, which DFT may not use (18 atoms): 11 s on 4 vCPUs (Intel Xeon).", "r²SCAN single point, 2 runs (18 atoms): 21 s (72 k-points, light settings) and 58 s (24 k-points, spin-polarised) on 4 vCPUs (Intel Xeon).", "r²SCAN single point, 3 runs (18 atoms): from 13 s to 29 s (both of those: 72 k-points, spin-polarised, light settings) on 16 vCPUs (Intel Xeon), summing to 63 s.", "r²SCAN relaxation (18 atoms, 96 k-points, 4 steps): 18 s on 16 vCPUs (Intel Xeon).", "r²SCAN single point with band energies (18 atoms, 120 k-points, bands at 115 k-points): 21 s on 16 vCPUs (Intel Xeon).", "Together these used 33 vCPU-minutes."]}}